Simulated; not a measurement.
{"formula": "PtRuO4", "space_group": "P2_1/c", "property": "relaxed structure and formation energy", "method": {"name": "r²SCAN", "program": "our DFT code", "known_error": "On oxides and halides in our tests, it missed measured formation enthalpies by 0.07 eV per atom and volumes by 1% on average. Its competing phases and elements may have used any of our builds. Put on one zero, their energies agreed within 0.13 meV per atom in nine of ten, but about one magnetic run in fifty ended in another state."}, "notes": ["A learned potential took the relaxation's first steps, and DFT finished it. No distortion of lower symmetry was looked for, except any that an order of spins or orbitals brings, so the crystal may be unstable against one.", "The values with spin–orbit coupling rest on a further run, with no atom moved and the spins started along c. All the others leave it out. In our tests on six compounds, our DFT code and VASP differed by 0.01 eV per atom on average in the coupling's effect on the formation energy.", "The hull is built from a list of measured and predicted phases of these elements, in the same method. Most of those were relaxed by a learned potential and then loosely by DFT, which in a few left the potential's cell as it was.", "In our tests the cohesive energies of 22 transition metals missed by 0.4 eV per atom on average, and a compound carries its elements' errors in proportion.", "A label such as O1 counts that element's sites, in the structure's order.", "The formation energy is relative to fcc Pt, hcp Ru and O₂ molecules.", "Its gap is called direct or indirect in the zone of the magnetic cell, which is twice as large as the crystal's primitive cell and folds its bands.", "The magnetic orders were compared without spin–orbit coupling, which is strong on Ru, and can change which is lowest.", "r²SCAN can choose the wrong magnetic order, or give one to a crystal that really has none."], "caution": "Some of these results are doubtful; see the notes after them.", "structure": {"cell": {"a": 5.488, "b": 4.544, "c": 5.486, "beta": 110.19}, "sites": [["Pt", "2a", 0, 0, 0], ["Ru", "2d", 0.5, 0, 0.5], ["O", "4e", 0.1547, 0.1834, 0.3513], ["O", "4e", 0.3511, 0.6909, 0.6546]], "relaxed_in": "r²SCAN", "before_relaxation": {"source": "a calculated one from the Alexandria database", "space_group": "P2_1/c", "cell": {"a": 5.592, "b": 4.548, "c": 5.584, "beta": 110.76}, "sites": [["Pt", "2a", 0, 0, 0], ["Ru", "2d", 0.5, 0, 0.5], ["O", "4e", 0.1626, 0.1975, 0.3442], ["O", "4e", 0.3491, 0.7035, 0.6578]]}}, "values": {"formation_energy_eV_per_atom": -0.931, "energy_above_hull_meV_per_atom": 0, "cohesive_energy_eV_per_atom": 4.82, "band_gap_eV": 0.4, "gap_is_direct": false, "least_direct_gap_eV": 0.44, "density_g_per_cm3": 9.31, "volume_Å3_per_atom": 10.7, "magnetic_order": "antiferromagnetic", "kind_of_order_is_decided_in_this_method": true, "net_moment_μB_per_formula_unit": 0.0, "formation_energy_with_spin_orbit_eV_per_atom": -0.946, "band_gap_with_spin_orbit_eV": 0.4, "dimensions_of_bonding": 3, "is_polar": false, "nearest_neighbours_Å": {"Ru–O": 1.96, "Pt–O": 1.98}, "neighbours": {"Pt": "6 O (2 at 1.98, 2 at 2.00 and 2 at 2.01 Å) [PtO₆ octahedron, angles 75 to 105°]", "Ru": "6 O (2 at 1.96, 2 at 1.97 and 2 at 1.99 Å) [RuO₆ octahedron, angles 77 to 103°]", "O1": "1 Ru at 1.97 Å and 2 Pt at 1.98 and 2.00 Å", "O2": "2 Ru at 1.96 and 1.99 Å and 1 Pt at 2.01 Å"}, "shortest_distances_of_other_pairs_Å": {"Pt–Ru": 3.14, "Pt–Pt": 3.56, "Ru–Ru": 3.56}, "lowest_mixture_of_other_formulas": [{"formula": "PtO2", "space_group": "Pnnm", "share_of_atoms": 0.5, "formation_energy_eV_per_atom": -0.625, "structure_is_from": "the Materials Project"}, {"formula": "RuO2", "space_group": "P4_2/mnm", "share_of_atoms": 0.5, "formation_energy_eV_per_atom": -1.193, "structure_is_from": "the Materials Project"}], "energy_above_that_mixture_meV_per_atom": -21}, "notes_on_the_results": {"notes": ["Through its 6 O, Pt shares edges with 2 Ru, and corners with 4 Pt (Pt–O–Pt 127°) and 4 Ru. Through its 6 O, Ru shares edges with 2 Pt, and corners with 4 Pt and 4 Ru (Ru–O–Ru 129°).", "Another structure of this formula, one from Alexandria in space group I4_1md, lies 1 meV per atom above the crystal, which counts as a tie, and has nearly the same volume.", "Without a U, the gap in r²SCAN of a compound with moments on an open d shell can be several times too narrow."]}, "run_times": {"relaxation_and_ground_state": ["The learned potential PET-MAD, first guess at the structure, which DFT may not use (12 atoms): 16 s on 4 vCPUs (AMD EPYC).", "Our DFT code, r²SCAN single point, 6 runs (12 atoms): from 9 s (72 k-points, spin-polarised) to 21 s (150 k-points, spin-polarised, light settings) on 4 vCPUs, summing to 91 s.", "Our DFT code, r²SCAN single point, 12 runs (spin-polarised): from 8 s (12 atoms, 150 k-points, light settings) to 22 s (12 atoms, 672 k-points) on 16 vCPUs, summing to 2.6 min.", "Our DFT code, r²SCAN relaxation, 2 runs (spin-polarised): 26 s (12 atoms, 288 k-points, 8 steps) and 39 s (24 atoms, 80 k-points, 5 steps) on 16 vCPUs.", "Our DFT code, r²SCAN single point with band energies, 4 runs (24 atoms, spin-polarised): from 12 s (48 k-points, bands at 15 k-points) to 61 s (144 k-points, bands at 159 k-points) on 16 vCPUs, summing to 1.9 min.", "Our DFT code, r²SCAN+SOC single point with band energies (24 atoms, 48 k-points, bands at 15 k-points): 30 s on 16 vCPUs (AMD EPYC).", "Together these used 1.7 vCPU-hours."]}}